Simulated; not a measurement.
{"formula": "NbVO4", "space_group": "C2/m", "property": "magnetic ground state among collinear orders", "method": {"name": "r²SCAN+U (U = 1 eV on V)", "program": "dft", "known_error": "On oxides and halides with a U in our tests, it told rightly whether a magnet has a net moment or is an antiferromagnet in 158 of 184, missed measured ordered moments by 0.3 μB on average, and gave an order to 10 of 11 that really have none. Its competing phases and elements may have used one too. Put on one zero, their energies agreed within 0.13 meV per atom in nine of ten, but about one magnetic run in fifty ended in another state."}, "notes": ["The moments are spins alone, and a site's is that within a sphere whose radius is about 0.4 of its atom's shortest bond.", "In our tests on oxides, the gap in r²SCAN with a U missed measured ones by 0.5 eV on average, and was about as often too wide as too narrow."], "caution": "Some of these results are doubtful; see the notes after them.", "structure": {"cell": {"a": 12.576, "b": 3.825, "c": 6.707, "beta": 107.75}, "sites": [["Nb", "4i", 0.1028, 0, 0.229], ["V", "4i", 0.1998, 0, 0.812], ["O", "4i", 0.0537, 0, 0.8631], ["O", "4i", 0.1398, 0, 0.5104], ["O", "4i", 0.2559, 0, 0.1423], ["O", "4i", 0.3646, 0, 0.7974]], "relaxed_in": "r²SCAN+U (U = 1 eV on V)", "starting_structure": "a calculated one from the Alexandria database"}, "values": {"magnetic_order": "antiferromagnetic", "kind_of_order_is_decided_in_this_method": true, "net_moment_μB_per_formula_unit": 0.0, "site_moments_μB": {"V": [1.47, -1.47]}, "list_of_orders": [{"order": "the ground state's order (spins opposed in half of the V–V pairs at 3.11 Å, all at 3.83 Å, none at 5.47 Å and none at 6.30 Å)", "energy_meV_per_magnetic_atom": -4.6}, {"order": "spins opposed in half of the V–V pairs at 3.11 Å, all at 3.83 Å, all at 5.47 Å and none at 6.30 Å", "energy_meV_per_magnetic_atom": -4.1}, {"order": "spins opposed in half of the V–V pairs at 3.11 Å, all at 3.83 Å, all at 5.47 Å and all at 6.30 Å", "energy_meV_per_magnetic_atom": -4.1}, {"order": "spins opposed in half of the V–V pairs at 3.11 Å, all at 3.83 Å, none at 5.47 Å and all at 6.30 Å", "energy_meV_per_magnetic_atom": -4.0}, {"order": "parallel spins", "energy_meV_per_magnetic_atom": 0}]}, "ground_state": {"method": "r²SCAN+U", "program": "dft", "energy_above_hull_meV_per_atom": 0}, "notes_on_the_results": {"notes": ["By their coarse meshes of k-points, the list's energies can be several meV off.", "Spins are opposed in half of the V–V pairs at 3.11 Å and in all at 3.83 Å. The spins form (110) layers 1.5 to 2.2 Å apart, two up and two down. The pairs that O bridges at over 140° are V–O–V at 3.83 Å (148°), all opposed.", "This is the lowest state found from 13 collinear starts. The list's distances and energies, per V, are from rougher runs with fewer k-points, on the structure relaxed from parallel spins. With the two compared states relaxed and with the full k-points, this state lies 6.6 meV per V below parallel spins. The list leaves out further states, from +0.3 up.", "The electrons with a U may settle in several states, and this is the lowest that a search found in this cell."]}}